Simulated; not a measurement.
{"formula": "Sc3Sn2", "space_group": "P4/mbm", "property": "optical response and colour of a metal", "method": {"name": "r²SCAN", "program": "dft", "known_error": "In our tests on 21 metals, its reflectance near 633 nm missed the measured one by 4 percentage points in the median, but by 19 to 28 in copper, TiN and AuAl₂, and in an earlier test by 38 in VN."}, "notes": ["The spectrum is that of independent particles, without local fields or spin–orbit coupling. The free electrons' damping isn't calculated, but taken as 0.1 eV. The transitions between bands are smeared by 0.1 eV, and their lifetimes, which would smooth peaks and dips, are left out.", "A reflectance is a flat surface's at normal incidence, and the colour is that of its mirror reflection in daylight. They and ε are means over polarisations. The film is free-standing and has that mean ε, and the sunlight is AM1.5G. The sphere is far smaller than the wavelength, and a value for a range is a mean over photon energy.", "The lowest plasmon is taken as the first energy at which ε₁ rises through zero with an ε₂ under 2, or under 5 if that zero is sharp. The strongest peak of energy loss can lie far higher. Over 8 eV ε₁ often grazes zero, so the plasmon can be many eV wide, and another zero could have counted. Its energy hasn't been tested against measurement."], "structure": {"cell": {"a": 7.583, "c": 4.146}, "sites": [["Sc", "2a", 0, 0, 0], ["Sc", "4h", 0.1675, 0.6675, 0.5], ["Sn", "4g", 0.3632, 0.8632, 0]], "relaxed_in": "r²SCAN", "starting_structure": "a calculated one from the Alexandria database"}, "values": {"unscreened_plasma_energy_of_free_electrons_eV": 2.84, "least_unscreened_plasma_energy_over_polarisations_eV": 1.88, "polarisation_of_plasmon_and_onset": "across c", "lowest_plasmon_eV": 14.2, "interband_onset_eV": null, "reflectance_percent": {"450 nm": 40, "550 nm": 45, "633 nm": 48, "650 nm": 49}, "permittivity_at_633_nm": {"ε1": 1.6, "ε2": 16}, "interband_ε2": {"0.5 eV": 40, "0.75 eV": 36, "1 eV": 23, "1.25 eV": 14, "1.5 eV": 15, "2 eV": 15, "3 eV": 11, "5 eV": 10}, "colour_CIELAB": {"L*": 73, "a*": 0, "b*": 5, "C*": 5}, "sunlight_absorbed_by_an_opaque_piece_percent": 51, "daylight_through_a_10_nm_film_percent": 32, "width_of_hyperbolic_range_eV": 0.0, "absorption_of_a_small_sphere_in_water_um2_per_um3": {"400 to 700 nm": 18, "700 to 1350 nm": 6.7}, "mean_interband_ε2_from_800_to_2500_nm": 24}, "ground_state": {"method": "r²SCAN", "program": "dft", "energy_above_hull_meV_per_atom": 111, "magnetic_order": "none"}, "notes_on_the_results": {"notes": ["The free electrons' plasma energy is 2.84 eV (3.2 across c and 1.9 along c). The plasmon is given for light polarised across c, where the crystal conducts best. That polarisation's ε₁ first rises through zero at 1.38 eV, but with an ε₂ of 11 that is too damped to count as a plasmon. The lowest zero that is sharp, or has little loss, is the plasmon at 14.20 eV.", "Up to 8 eV, the mean ε₂ of the transitions between bands has local peaks of 19 at 1.7 eV and 12 at 4.6 eV. For light polarised across c, the ε₂ of the transitions between bands is already over 1 at 0.3 eV, the lowest energy that is looked at, so no onset is given. A clear window, in which it stays under 1 just above the plasmon, is looked for only where the plasmon lies under 5 eV.", "Between 0.5 and 5 eV, a small sphere of it in water absorbs with its most prominent peak at 1.35 eV, where its cross-section for each volume is 9.8 μm² per μm³ and ε is −1.6 + 11i for the polarisation that absorbs most. By 5 eV that cross-section has risen further, to 49. The sphere's plasmon needs ε₁ near −3.5 and a small ε₂.", "From 0.48 eV to 1.37 eV, ε₁ is negative for one polarisation and positive for another, and that is the widest of several such stretches. But to count as hyperbolic it has to be larger in size than ε₂ in both, and no such range is 0.05 eV wide. Within that stretch it comes nearest at 1.20 eV, where ε is −8.8 + 18i across c and 11 + 15i along c."]}, "run_times": {"this_property": ["r²SCAN single point with independent-particle optics (10 atoms, 252 k-points, 63-point k-mesh for the optics, 159 bands, k·p interpolation between the k-points): 1.8 min on 4 vCPUs (Intel Xeon)."]}}